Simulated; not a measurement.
{"formula": "Na2Sr5Cl12", "space_group": "C2/m", "property": "refractive index and optical absorption", "method": {"name": "r²SCAN+rVV10 by independent particles, moved to HSE06's gap, without excitons, local fields, phonons or spin–orbit coupling", "program": "dft", "known_error": "In our tests on 54 crystals with direct gaps over 1.2 eV, it missed the refractive index measured below the gap by 3% on average, while Abbe numbers were about a quarter too high, and absorption near the edge was often only half the measured."}, "notes": ["The onsets rest on HSE06's gap, which is too narrow in such halides, and leave out excitons, which lower a real edge and so take back part of that error. In our tests on five, that gap lay from 1.5 eV under the measured edge of absorption to 0.3 above it.", "The remaining notes are on the crystal's structure and ground state.", "The gap of a halide in r²SCAN+rVV10 is typically 25 to 35% too narrow, by our tests."], "values": {"refractive_index_at_long_wavelengths": 1.65, "electronic_permittivity": 2.73, "refractive_index_at_589_nm": 1.67, "refractive_index_at_589_nm_by_polarisation": {"along b": 1.66, "along a": 1.67, "perpendicular to the ab plane": 1.68}, "birefringence_at_long_wavelengths": 0.016, "birefringence_at_589_nm": 0.017, "abbe_number": 48, "onset_of_direct_absorption_at_1_per_μm_eV": 6.34, "onset_above_band_gap_eV": 0.26, "onset_of_direct_absorption_at_10_per_μm_eV": 7.39, "direct_absorption_at_589_nm_per_μm": 0, "efficiency_of_an_ideal_solar_cell_0.5_μm_thick_by_direct_absorption_percent": 0.0}, "structure": {"cell": {"a": 16.076, "b": 7.398, "c": 9.399, "beta": 106.99}, "sites": [["Na", "4g", 0, 0.238, 0], ["Sr", "2c", 0, 0, 0.5], ["Sr", "4i", 0.3086, 0, 0.6525], ["Sr", "4i", 0.3177, 0, 0.1561], ["Cl", "4i", 0.0219, 0, 0.8018], ["Cl", "4i", 0.497, 0, 0.7827], ["Cl", "8j", 0.1531, 0.2516, 0.5677], ["Cl", "8j", 0.1755, 0.2606, 0.0981]], "relaxed_in": "r²SCAN+rVV10", "starting_structure": "a calculated one from the Alexandria database"}, "ground_state": {"method": "r²SCAN+rVV10", "program": "dft", "energy_above_hull_meV_per_atom": 58, "magnetic_order": "none"}, "notes_on_the_results": {"notes": ["Every transition is moved up by 0.79 eV, which makes the least direct gap 6.10 eV, as in HSE06. The band gap in HSE06 is 6.08 eV, and without phonons nothing is absorbed between the two.", "The transition across r²SCAN+rVV10's least direct gap, at Γ, is weak: its Kane energy 2|p|²/m is 0.78 eV, as a mean over polarisations. The first transition at that point whose mean Kane energy is 1 eV or more lies 0.74 eV higher.", "Some polarisation reaches 1 per μm at 6.15 eV, and at 6.66 eV all of them do, a spread of 0.51 eV. The first polarisation lies along b and the last at 12° from c, 90° apart.", "Up to 13 eV, the mean ε₂, smoothed by 0.1 eV, has a peak of 4.6 at 8.9 eV."]}, "run_times": {"this_property": ["HSE06 single point with band energies (19 atoms, 15 k-points, bands at 6 k-points): 40 s on 16 vCPUs (Intel Xeon).", "r²SCAN+rVV10 single point with independent-particle optics (19 atoms, 36 k-points, 196 bands, k·p interpolation between the k-points): 91 s on 16 vCPUs (Intel Xeon).", "r²SCAN+rVV10 single point with independent-particle optics (19 atoms, 36 k-points, 1 k-point for the optics, 78 empty bands): 17 s on 16 vCPUs (Intel Xeon).", "Together these used 39 vCPU-minutes."]}}